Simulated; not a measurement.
{"formula": "Ga3BN4", "space_group": "Cm", "property": "core-level shift in X-ray photoemission", "of": {"line": "B 1s", "reference": "ZrB₂, in space group 191"}, "method": {"name": "r²SCAN without spin–orbit coupling, with a core electron taken out of one atom in a supercell of 72 atoms, and the valence electrons relaxed (ΔSCF). Our own script subtracts the reference crystal's result", "program": "VASP 6.6.1, with our DFT code and pydefect 0.10.1 for a charged supercell's images", "known_error": "In our tests on 31 lines of mostly covalent crystals with a gap and no oxygen or halogen, it missed the measured shifts by 0.3 eV on average, usually too high, and by about 0.9 in diamond, AlN and ZnS, while in ionic oxides most shifts were about 1 eV too high."}, "notes": ["The hole leaves the supercell charged. The screening part includes a correction of +0.43 eV for its periodic images, with the electrons' permittivity of 5.3 to 5.5 that our DFT code gives in r²SCAN.", "Counted from the valence band's top, as the known error's measurements of such crystals are too, a shift tells as much of that top as of the atom's charge. Counted from the Fermi level, as most spectra are, the line would lie higher by up to that top's real distance from the conduction band. The top is r²SCAN's, whose error differs between kinds of state, so a small shift between two crystals with unlike tops may be the functional's.", "A positive shift is a higher binding energy than the reference's. The initial-state part is from the level's depth in the ground state, and the screening part is positive where the hole is screened less well than in the reference. Satellites, vibrations and surfaces are left out.", "The level's depth is from the crystal's own cell, and the screening part from two runs of the supercell with the same settings, with the hole and without. There the hole's atom is a species of its own, and the others may have softer PAW files.", "The reference was calculated at its measured structure.", "The remaining notes are on the crystal's structure and ground state.", "The gap in r²SCAN is typically 20 to 30% too narrow, by our tests."], "caution": "The crystal's structure or ground state is in some doubt; see the notes after the results.", "values": {"binding_energy_from_the_valence_band_top_eV": 189.92, "binding_energy_shift_eV": 2.02, "initial_state_part_eV": 0.73, "screening_part_eV": 1.28, "counted_from": "the valence band's top", "reference_counted_from": "the Fermi level"}, "structure": {"cell": {"a": 11.122, "b": 3.045, "c": 5.264, "beta": 117}, "sites": [["Ga", "2a", 0, 0, 0], ["Ga", "2a", 0.2404, 0, 0.5795], ["Ga", "2a", 0.4822, 0, 0.4809], ["B", "2a", 0.7351, 0, 0.0501], ["N", "2a", 0.0517, 0, 0.3894], ["N", "2a", 0.2871, 0, 0.256], ["N", "2a", 0.5748, 0, 0.8993], ["N", "2a", 0.8011, 0, 0.8373]], "relaxed_in": "r²SCAN", "starting_structure": "an ordered model of a disordered alloy, made by putting other elements into a structure from the Materials Project or the Crystallography Open Database and relaxing it with the learned potential PET-OMat"}, "ground_state": {"method": "r²SCAN", "program": "our DFT code", "energy_above_hull_meV_per_atom": 271, "magnetic_order": "none"}, "notes_on_the_results": {"notes": ["The remaining notes are on the crystal's structure and ground state.", "Another structure of this formula, one from the Materials Project in space group P-43m, lies 45 meV per atom below the crystal."]}, "run_times": {"this_property": ["Our DFT code, r²SCAN DFPT permittivity and Born charges with their ground state (8 atoms, 240 k-points, further k-points of its own for the field's response): 15 s on 16 vCPUs (AMD EPYC).", "pydefect, image-charge correction: 2 s on 4 vCPUs (AMD EPYC).", "Its runs, timed or not, include those on its reference."]}}